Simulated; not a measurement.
{"material": "amorphous Al₇₂B₂₃Ca₅ oxide", "family": "silicate glasses and oxynitrides", "design": {"base": "Al", "second": "Ca", "second_percent": 5, "third": "B", "third_percent": 23, "fourth": null, "fourth_percent": 0, "nitrogen": 0}, "nominal_atomic_percent": {"Al": 29.09, "B": 9.29, "Ca": 2.02, "O": 59.6}, "method": "One cell of this glass, which learned potentials quenched from the melt and DFT then relaxed. One cell's values scatter about the glass's. Springs kept the hot anions from pairing. So fast a quench leaves more disorder than a real glass has, and the composition may really crystallise or unmix. VASP then calculated the cells in r²SCAN+rVV10 at one k-point, without spin. A cell counts as relaxed if no force is over 0.15 eV/Å. A learned potential proposes how the ions follow a strain or a field, and directions in which it slides are pinned. That can leave one cell's modulus a fifth too high. The moduli are Voigt's averages, an upper bound. Neighbours are counted within 1.32 times the cation's usual distance to its three nearest anions, and their means are over the cations. The mean bond length averages each kind of bond's median. The formation energy is from the elements' crystals and molecules, whose runs had their own cutoff and k-meshes, with no correction. The electrons' responses are plain r²SCAN's. The spectrum is of independent electrons on a finer mesh, with the empty bands raised by HSE06's shift. Tauc's line is fitted where α is 30,000 to 200,000 per cm, and no gap is given where it ends well below the cells' lowest transitions. The index is at 633 nm, from ε∞ in a finite field, with that spectrum's dispersion.", "check_against_measurements": {"summary": "Against measurements on dense films and bulk glasses of oxides and oxynitrides, this method's mean error, and its root-mean-square error in a change, were: density 1% low and 5% (45 cases); Young's modulus 18% low and 21% (29 cases); index 1% high and 3% (34 cases); dielectric constant κ 3% low and 37% (76 cases); Tauc gap 13% low and 23% (31 cases, and 1 with no value). Over amorphous materials of all sorts, they were 1% high and 2% for 50 bond lengths, and 1% high and 13% for 53 coordination numbers. No formation energy or thermal conductivity was compared.", "properties": {"density": {"bar": "met", "least_change_taken_as_resolved": "12%"}, "Young's modulus": {"bar": "missed, with an error in a change of 21% (23% among films), against a bar of 11% and 64% for predicting no change", "least_change_taken_as_resolved": "26%"}, "refractive index": {"bar": "missed, with an error in a change of 4.1% among films, against a bar of 3.5% and 19% for predicting no change", "least_change_taken_as_resolved": "7%"}, "dielectric constant κ": {"bar": "missed, with an error in a change of 37% (45% among films), against a bar of 15% and 90% for predicting no change", "least_change_taken_as_resolved": "45%"}, "Tauc gap": {"bar": "missed, with an error in a change of 23%, against a bar of 9% and 39% for predicting no change", "least_change_taken_as_resolved": "26%"}, "mean bond length": {"bar": "missed, with an error in a change of 2.7% among films, against a bar of 2% and 22% for predicting no change", "least_change_taken_as_resolved": "4%"}, "mean coordination number": {"bar": "missed, with an error in a change of 13% (15% among films), against a bar of 10% and 69% for predicting no change", "least_change_taken_as_resolved": "17%"}}}, "atoms_in_the_cell": {"Al": 29, "B": 9, "Ca": 2, "O": 59}, "density_g_per_cm3": 2.932, "youngs_modulus_gpa": 128.876, "mean_coordination": 4.35, "mean_bond_length_angstrom": 1.8, "formation_energy_ev_per_atom": -3.076, "static_dielectric_constant": 7.896, "refractive_index": 1.646, "tauc_gap_ev": 6.099, "bulk_modulus_gpa": 106.247, "shear_modulus_gpa": 49.65, "electronic_dielectric_constant": 2.673, "hse06_gap_between_levels_at_gamma_ev": 5.267, "failures": [], "structure_from_the_learned_potential": {"cubic_cell_side_angstrom": 10.282, "positions_angstrom": {"Al": [[9.14, 0.881, 4.366], [3.563, 10.026, 0.463], [6.926, 7.055, 7.908], [8.3, 3.525, 2.742], [4.765, 4.951, 9.773], [0.201, 7.824, 1.63], [8.1, 9.458, 8.978], [2.315, 7.844, 5.694], [1.523, 4.18, 9.432], [9.365, 10.175, 1.257], [5.506, 8.226, 10.112], [5.502, 4.105, 2.424], [7.387, 8.997, 2.59], [8.576, 8.148, 5.484], [3.649, 3.338, 7.308], [1.83, 5.818, 3.296], [2.384, 2.999, 2.086], [7.82, 1.873, 6.968], [1.898, 10.19, 3.053], [6.329, 1.444, 4.095], [0.833, 2.793, 4.139], [5.932, 6.933, 4.541], [0.795, 9.943, 5.987], [0.82, 0.431, 9.143], [0.721, 2.381, 6.957], [4.761, 6.978, 2.243], [4.706, 9.641, 3.496], [9.345, 4.616, 7.858], [2.812, 6.828, 0.358]], "B": [[5.156, 5.599, 6.962], [4.185, 0.8, 6.097], [4.504, 8.75, 7.234], [1.118, 5.161, 5.896], [0.37, 2.233, 0.324], [9.362, 6.154, 3.609], [6.969, 3.137, 0.334], [6.063, 3.076, 8.344], [6.432, 0.659, 0.418]], "Ca": [[0.024, 7.316, 8.436], [8.187, 5.745, 0.342]], "O": [[4.258, 10.104, 7.032], [6.051, 4.332, 0.696], [1.88, 6.12, 5.093], [9.846, 9.506, 9.627], [7.65, 1.335, 5.245], [5.599, 5.715, 3.227], [8.21, 8.149, 7.206], [3.82, 7.817, 6.529], [4.57, 7.927, 3.905], [0.461, 1.409, 5.28], [4.196, 4.8, 6.492], [7.256, 7.867, 9.566], [8.12, 5.751, 8.233], [5.332, 10.156, 0.061], [9.271, 3.011, 7.076], [3.591, 8.372, 10.206], [1.066, 7.161, 0.281], [0.355, 5.554, 6.913], [7.662, 0.017, 0.37], [1.479, 4.152, 3.088], [5.448, 8.366, 8.141], [1.069, 8.35, 6.782], [8.608, 0.082, 2.882], [0.102, 2.075, 9.293], [2.964, 6.584, 2.205], [9.418, 2.619, 3.671], [6.253, 1.949, 0.73], [3.989, 3.432, 2.164], [6.078, 6.345, 6.188], [1.04, 0.656, 7.433], [0.72, 9.427, 2.039], [2.055, 9.37, 4.662], [6.182, 0.108, 2.948], [1.881, 1.675, 3.147], [5.484, 5.765, 8.302], [2.261, 0.56, 10.072], [7.207, 8.151, 4.272], [1.985, 3.339, 7.942], [3.479, 9.969, 2.277], [7.867, 0.515, 7.963], [9.529, 9.577, 5.195], [2.926, 5.23, 9.756], [8.764, 8.167, 1.61], [3.547, 1.954, 6.294], [4.811, 0.629, 4.833], [1.427, 3.152, 0.614], [10.146, 1.466, 1.262], [4.741, 3.345, 8.772], [8.184, 3.453, 1.013], [0.288, 6.627, 2.953], [1.169, 3.813, 5.591], [7.13, 3.187, 9.177], [6.278, 2.752, 7.059], [5.972, 8.192, 1.719], [10.234, 4.91, 9.363], [6.623, 3.056, 3.337], [4.827, 6.459, 0.479], [8.623, 5.267, 2.89], [9.145, 6.589, 4.846]]}}, "structure_relaxed_by_dft": {"cubic_cell_side_angstrom": 10.254, "positions_angstrom": {"Al": [[9.123, 0.874, 4.349], [3.553, 10.015, 0.439], [6.893, 7.028, 7.898], [8.287, 3.526, 2.747], [4.749, 4.93, 9.767], [0.207, 7.784, 1.631], [8.079, 9.404, 8.923], [2.317, 7.816, 5.676], [1.505, 4.182, 9.408], [9.336, 10.119, 1.242], [5.495, 8.204, 10.101], [5.488, 4.104, 2.398], [7.374, 8.968, 2.592], [8.547, 8.135, 5.499], [3.63, 3.319, 7.298], [1.829, 5.804, 3.285], [2.367, 2.997, 2.049], [7.803, 1.868, 6.941], [1.904, 10.162, 3.033], [6.312, 1.446, 4.085], [0.848, 2.781, 4.123], [5.914, 6.912, 4.534], [0.8, 9.909, 5.971], [0.807, 0.441, 9.117], [0.731, 2.371, 6.925], [4.731, 6.967, 2.248], [4.704, 9.614, 3.471], [9.315, 4.599, 7.823], [2.808, 6.814, 0.344]], "B": [[5.126, 5.587, 6.955], [4.164, 0.798, 6.072], [4.488, 8.718, 7.238], [1.144, 5.135, 5.883], [0.316, 2.241, 0.32], [9.329, 6.145, 3.632], [6.984, 3.133, 0.327], [6.049, 3.06, 8.321], [6.425, 0.657, 0.417]], "Ca": [[0.034, 7.289, 8.413], [8.194, 5.73, 0.33]], "O": [[4.25, 10.065, 6.999], [6.07, 4.343, 0.687], [1.898, 6.097, 5.076], [9.823, 9.47, 9.599], [7.634, 1.333, 5.225], [5.565, 5.697, 3.23], [8.184, 8.152, 7.225], [3.787, 7.767, 6.572], [4.546, 7.91, 3.92], [0.475, 1.392, 5.252], [4.169, 4.78, 6.484], [7.238, 7.823, 9.561], [8.091, 5.735, 8.177], [5.317, 10.134, 0.057], [9.248, 3.003, 7.029], [3.57, 8.362, 10.153], [1.058, 7.12, 0.277], [0.378, 5.522, 6.9], [7.646, 10.252, 0.364], [1.483, 4.139, 3.081], [5.454, 8.351, 8.134], [1.065, 8.319, 6.76], [8.602, 0.059, 2.878], [0.063, 2.072, 9.254], [2.94, 6.596, 2.201], [9.404, 2.609, 3.659], [6.254, 1.953, 0.723], [3.957, 3.502, 2.046], [6.055, 6.335, 6.183], [1.044, 0.652, 7.413], [0.731, 9.384, 2.029], [2.058, 9.343, 4.646], [6.178, 0.117, 2.934], [1.898, 1.673, 3.12], [5.458, 5.748, 8.296], [2.255, 0.602, 10.038], [7.188, 8.133, 4.28], [1.973, 3.328, 7.934], [3.478, 9.934, 2.252], [7.846, 0.514, 7.938], [9.496, 9.555, 5.2], [2.915, 5.216, 9.723], [8.743, 8.13, 1.611], [3.51, 1.945, 6.276], [4.794, 0.637, 4.808], [1.367, 3.173, 0.614], [10.101, 1.439, 1.252], [4.726, 3.328, 8.762], [8.197, 3.45, 1.015], [0.281, 6.6, 2.959], [1.197, 3.783, 5.576], [7.134, 3.186, 9.137], [6.246, 2.727, 7.031], [5.943, 8.178, 1.732], [10.184, 4.9, 9.334], [6.596, 3.051, 3.319], [4.792, 6.449, 0.49], [8.574, 5.262, 2.924], [9.132, 6.584, 4.874]]}}, "run_times": ["melt and quench on the learned potential PET-MAD-S 1.6 (with VASP's single points, to correct its pressure), 6 runs (99 atoms): 5,224 to 6,038 s each on 4 vCPUs (AMD EPYC).", "r²SCAN+rVV10 relaxation in VASP, 6 runs (99 atoms): 237 to 1,113 s each on 16 vCPUs (AMD EPYC, Intel Xeon).", "r²SCAN response to a field in VASP, 4 runs (99 atoms): 608 to 1,198 s each on 16 vCPUs (AMD EPYC, Intel Xeon).", "r²SCAN+rVV10 force constants in VASP, 4 runs (99 atoms): 351 to 543 s each on 16 vCPUs (AMD EPYC).", "r²SCAN+rVV10 elastic constants in VASP, 6 runs (99 atoms): 620 to 1,027 s each on 16 vCPUs (AMD EPYC, Intel Xeon).", "HSE06 levels in VASP, 4 runs (99 atoms): 94 to 122 s each on 16 vCPUs (AMD EPYC, Intel Xeon).", "r²SCAN optical spectrum in VASP, 4 runs (99 atoms): 240 to 527 s each on 16 vCPUs (AMD EPYC, Intel Xeon)."]}